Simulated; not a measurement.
{"formula": "AuSb2O6", "space_group": "P4_2/mnm", "property": "relaxed structure and formation energy", "method": {"name": "r²SCAN", "program": "dft", "known_error": "On oxides and halides in our tests, it missed measured formation enthalpies by 0.07 eV per atom and volumes by 1% on average. Its competing phases and elements may have used any of our builds. Put on one zero, their energies agreed within 0.13 meV per atom in nine of ten, but about one magnetic run in fifty ended in another state."}, "notes": ["A learned potential took the relaxation's first steps, and DFT finished it. No distortion of lower symmetry was looked for, except any that an order of spins or orbitals brings, so the crystal may be unstable against one.", "The values with spin–orbit coupling rest on a further run, with no atom moved and the spins started along c. All the others leave it out.", "The hull is built from a list of measured and predicted phases of these elements, in the same method. Most of those were relaxed by a learned potential and then loosely by DFT, which in a few left the potential's cell as it was.", "In our tests the cohesive energies of 22 transition metals missed by 0.4 eV per atom on average, and a compound carries its elements' errors in proportion.", "A label such as O1 counts that element's sites, in the structure's order.", "The formation energy is relative to fcc Au, rhombohedral Sb and O₂ molecules.", "Without a U, r²SCAN can turn an insulating oxide or halide with moments into a metal.", "r²SCAN can give a metal moments that are too large, or that the real one lacks, and can choose the wrong order."], "caution": "Some of these results are doubtful; see the notes after them.", "values": {"formation_energy_eV_per_atom": -1.018, "energy_above_hull_meV_per_atom": 109, "cohesive_energy_eV_per_atom": 3.86, "band_gap_eV": 0.0, "states_at_fermi_level_per_eV_per_atom": 0.16, "unenhanced_sommerfeld_coefficient_mJ_per_K2_per_mol_of_atoms": 0.38, "density_g_per_cm3": 8.02, "volume_Å3_per_atom": 12.35, "magnetic_order": "antiferromagnetic", "kind_of_order_is_decided_in_this_method": true, "net_moment_μB_per_formula_unit": 0.0, "formation_energy_with_spin_orbit_eV_per_atom": -1.011, "band_gap_with_spin_orbit_eV": 0.0, "states_at_fermi_level_with_spin_orbit_per_eV_per_atom": 0.19, "dimensions_of_bonding": 3, "is_polar": false, "nearest_neighbours_Å": {"Sb–O": 1.97, "Au–O": 2.15}, "neighbours": {"Au": "6 O (2 at 2.15 and 4 at 2.30 Å) [AuO₆ octahedron, angles 75 to 105°]", "Sb": "6 O (2 at 1.97, 2 at 2.00 and 2 at 2.05 Å) [SbO₆ octahedron, angles 73 to 99°]", "O1": "2 Sb at 2.05 Å and 1 Au at 2.15 Å", "O2": "2 Sb at 1.97 and 2.00 Å (140° apart) and 1 Au at 2.30 Å"}, "shortest_distances_of_other_pairs_Å": {"Au–Sb": 3.25, "Sb–Sb": 3.3}, "lowest_mixture_of_other_formulas": [{"formula": "Sb2O5", "space_group": "C2/c", "share_of_atoms": 0.778, "formation_energy_eV_per_atom": -1.415}, {"formula": "Au2O3", "space_group": "Fdd2", "share_of_atoms": 0.185, "formation_energy_eV_per_atom": -0.144, "structure_is_from": "the Materials Project"}, {"formula": "Au", "share_of_atoms": 0.037}], "energy_above_that_mixture_meV_per_atom": 109}, "structure": {"cell": {"a": 4.761, "c": 9.802}, "sites": [["Au", "2a", 0, 0, 0], ["Sb", "4e", 0, 0, 0.3317], ["O", "4f", 0.3189, 0.3189, 0], ["O", "8j", 0.2917, 0.2917, 0.3137]], "relaxed_in": "r²SCAN", "before_relaxation": {"source": "a calculated one from the Alexandria database", "space_group": "P4_2/mnm", "cell": {"a": 4.849, "c": 9.9}, "sites": [["Au", "2a", 0, 0, 0], ["Sb", "4e", 0, 0, 0.3318], ["O", "4f", 0.3187, 0.3187, 0], ["O", "8j", 0.295, 0.295, 0.3172]]}}, "notes_on_the_results": {"notes": ["The states at the Fermi level are averaged over about 0.1 eV. Its bands overlap so little that this average may be what gives it most of them, so they and the Sommerfeld coefficient are only rough.", "Through its 6 O, Au shares edges with 2 Sb, and corners with 8 Sb. Through its 6 O, Sb shares edges with 1 Au and 1 Sb, and corners with 4 Au and 4 Sb (Sb–O–Sb 140°).", "Another structure of this formula, one built by analogy with a form of CuSb₂O₆, in space group P2_1/c, lies 13 meV per atom below the crystal. That structure has a formation energy of −1.032 eV per atom and 12.3 Å³ per atom, and is listed with 18 atoms in its primitive cell. On its own mesh of k-points, that structure's gap is zero in r²SCAN (a full calculation may find another magnetic order, and a gap that differs by about 1 eV).", "The relaxed crystal is itself among the listed phases, one built by analogy with a form of CuSb₂O₆.", "It has no gap, as the valence and conduction bands overlap, by at least 0.19 eV.", "With spin–orbit coupling it has no gap, as the valence and conduction bands overlap by at least 0.16 eV. Without it there is none, as they overlap by at least 0.19 eV. The two overlaps come from different k-points, so a change in them needn't all be the coupling's."]}, "run_times": {"relaxation_and_ground_state": ["The learned potential PET-MAD, first guess at the structure, which DFT may not use (18 atoms): 15 s on 4 vCPUs (AMD EPYC).", "r²SCAN single point, 5 runs (18 atoms): from 13 s (75 k-points, spin-polarised) to 22 s (128 k-points, spin-polarised, light settings) on 4 vCPUs (AMD EPYC), summing to 82 s.", "r²SCAN single point, 7 runs (spin-polarised): from 11 s (18 atoms, 128 k-points, light settings) to 59 s (36 atoms, 192 k-points) on 16 vCPUs (AMD EPYC), summing to 2.5 min.", "r²SCAN relaxation, 3 runs (spin-polarised): from 24 s (18 atoms, 192 k-points, 9 steps) to 43 s (36 atoms, 90 k-points, 5 steps) on 16 vCPUs (AMD EPYC), summing to 96 s.", "r²SCAN single point with band energies, 3 runs (36 atoms, 192 k-points, spin-polarised): from 57 s (bands at 24 k-points) to 2.2 min (bands at 120 k-points) on 16 vCPUs (AMD EPYC), summing to 4.2 min.", "r²SCAN single point with density of states (36 atoms, 54 k-points, 432-point k-mesh for the density of states, spin-polarised): 52 s on 16 vCPUs (AMD EPYC).", "r²SCAN+SOC single point with density of states (36 atoms, 54 k-points, 432-point k-mesh for the density of states): 2.9 min on 16 vCPUs (AMD EPYC).", "r²SCAN+SOC single point with band energies (36 atoms, 54 k-points, bands at 14 k-points): 66 s on 16 vCPUs (AMD EPYC).", "Together these used 3.6 vCPU-hours."]}}